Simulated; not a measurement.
{"formula": "ScZr14Nb", "space_group": "Amm2", "property": "orbital make-up of the electronic states", "method": {"name": "r²SCAN, with Löwdin's projections of the states", "program": "our DFT code", "known_error": "In our tests on 61 crystals, our DFT code and VASP agreed within 0.05 eV on a centre and 1 point on a share nine times in ten, but another choice of orbitals often changes a share by 10 to 60% of itself, and typically moves a centre by 0.1 eV, or by 0.3 for an early metal's d and 0.7 for a metal's p."}, "notes": ["Our DFT code projects the states on free atoms' orbitals, made orthogonal by Löwdin's method, and our own script averages over energy, so counts and shares are approximate.", "A shell's centre is the mean energy of the middle 80% of its filled states, over all its element's atoms, and its marks are the means around their 10% and 90% points. Its count includes its share of the bonds, so a formally empty shell has one too.", "Energies are from the Fermi level, and states are counted down to −17 eV. A shell may have gaps between its marks, so its centre is a mean and needn't be a level. Weight in a distant band can pull a mark far out, and the centre too.", "Densities of states are of both spins, and are converged to about 5%, except beside narrow peaks and in dips. Those at the Fermi level are averaged over about 0.1 eV, so beside a steep edge they take in its tail.", "The rest of the states lies in shells that aren't named, such as most elements' outer s, or in no orbital, as between the atoms. Most metals' empty p shells aren't projected on, so their neighbours' counts and shares take in part of that weight.", "The d shell of Sc is wide enough to take in part of the neighbours' states, so its weight in the filled states and at the Fermi level can be too high."], "structure": {"cell": {"a": 9.68, "b": 7.887, "c": 9.668}, "sites": [["Sc", "2a", 0, 0, 0], ["Zr", "2b", 0.5, 0, 0.0084], ["Zr", "2b", 0.5, 0, 0.566], ["Zr", "4c", 0.2319, 0, 0.2289], ["Zr", "4c", 0.2687, 0, 0.7773], ["Zr", "4d", 0, 0.2127, 0.7252], ["Zr", "4e", 0.5, 0.2081, 0.2813], ["Zr", "8f", 0.2446, 0.2146, 0.5029], ["Nb", "2a", 0, 0, 0.4422]], "relaxed_in": "r²SCAN", "starting_structure": "a calculated one from the Alexandria database"}, "values": {"filled_shells": {"Sc 3d": {"electrons_per_atom": 1.8, "centre_eV": -1.19, "lower_mark_eV": -2.5, "upper_mark_eV": -0.2}, "Zr 4d": {"electrons_per_atom": 3.1, "centre_eV": -1.39, "lower_mark_eV": -2.7, "upper_mark_eV": -0.3}, "Nb 4d": {"electrons_per_atom": 4.4, "centre_eV": -1.51, "lower_mark_eV": -2.7, "upper_mark_eV": -0.4}}, "states_at_the_fermi_level_per_eV_per_atom": 1.14, "mean_states_per_eV_per_atom_in_ranges_from_the_fermi_level": {"−1.5 to 0 eV": 1.26, "−0.3 to 0 eV": 1.31, "0 to 0.3 eV": 1.21, "0 to 1.5 eV": 1.31}, "shares_at_the_fermi_level_percent": {"Zr 4d": 79, "Nb 4d": 5, "Sc 3d": 4, "the rest": 12}, "states_at_the_fermi_level_per_eV_per_atom_of_its_element": {"Sc 3d": 0.77, "Zr 4d": 1.03, "Nb 4d": 0.88}}, "ground_state": {"method": "r²SCAN", "program": "our DFT code", "energy_above_hull_meV_per_atom": 86, "magnetic_order": "none"}, "notes_on_the_results": {"notes": ["Within 1.5 eV of the Fermi level the density of states, per eV and atom and averaged over about 0.1 eV, is highest (1.60) at −1.05 eV. Within 1.5 eV of the Fermi level it is lowest (0.86) at −1.40 eV."]}, "run_times": {"this_property": ["Our DFT code, r²SCAN single point with density of states (16 atoms, 144 k-points, 847-point k-mesh for the density of states): 77 s on 16 vCPUs (AMD EPYC)."]}}